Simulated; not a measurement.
{"formula": "KSr(BH4)3", "space_group": "Pna2_1", "property": "lattice thermal conductivity", "of": {"temperature_K": 300}, "method": {"name": "the phonons' Boltzmann equation with three-phonon, four-phonon and isotope scattering, and wave-like tunnelling between branches, on forces from r²SCAN", "program": "The DFT code, phono3py 4.13 and FourPhonon 1.3, with our own scripts for the force constants", "known_error": "In our tests near 300 K, some in PBEsol, crystals that were too anharmonic for this method or had imaginary modes came out at 0.3 to 4 times the measured value."}, "notes": ["The crystal is taken as perfectly ordered, and any mixing of its elements on one kind of site, as in a solid solution, would usually lower the conductivity, and greatly if their masses differ widely.", "Wavevectors q are in the reciprocal axes of the conventional cell.", "The remaining notes are on the crystal's structure and ground state.", "The gap in r²SCAN is typically 20 to 30% too narrow, by our tests."], "caution": "Some of these results are doubtful; see the notes after them.", "structure": {"cell": {"a": 8.133, "b": 8.059, "c": 11.247}, "sites": [["K", "4a", 0.025, 0.0084, -0.0176], ["Sr", "4a", 0.0312, 0.4959, 0.2523], ["B", "4a", 0.0594, 0.3961, 0.5138], ["B", "4a", 0.1522, 0.8282, 0.7066], ["B", "4a", 0.2536, 0.7823, 0.3169], ["H", "4a", 0.0004, 0.7059, 0.0811], ["H", "4a", 0.0509, 0.5163, -0.0248], ["H", "4a", 0.0111, 0.8015, 0.6759], ["H", "4a", 0.2077, 0.7433, 0.2178], ["H", "4a", 0.1811, 0.7066, 0.395], ["H", "4a", 0.1525, 0.9516, 0.7691], ["H", "4a", 0.1329, 0.3231, 0.435], ["H", "4a", 0.1565, 0.483, 0.5687], ["H", "4a", 0.1005, 0.2495, 0.8249], ["H", "4a", 0.2312, 0.9313, 0.3293], ["H", "4a", 0.2627, 0.3525, 0.1186], ["H", "4a", 0.2904, 0.2116, 0.262]], "relaxed_in": "r²SCAN", "starting_structure": "a calculated one from the Materials Project"}, "values": {"conductivity_W_per_m_K": null}, "ground_state": {"method": "r²SCAN", "program": "dft", "energy_above_hull_meV_per_atom": 0, "magnetic_order": "none"}, "notes_on_the_results": {"notes": ["The conductivity isn't settled, since at 300 K the calculated widths of its phonons are on average 88.8% of their frequencies, counting none as over 100%, and we trust this perturbation theory only up to 8%. Without four-phonon scattering, whose calculated rates are unsure once they are so high, the mean width would be 17.3%. The fitted force constants give no imaginary phonon.", "The mesh of phonons is too coarse for it. The solution itself came to 2.70 W/(m K), as a mean over directions. That and the figures below may be far off, and count as no values. In our tests, crystals that were too anharmonic mostly came out at 0.4 to 0.9 times their measured conductivities, but CuI at 4 times. The force constants were fitted to the forces in 70 randomly displaced supercells, with Born charges found by perturbation theory with r²SCAN.", "By direction, the solution came to 2.52 W/(m K) along a, 2.84 along b and 2.74 along c. These values by direction aren't settled, since the mesh of phonons is too coarse for them.", "The heat capacity is 1.72 MJ/(m³ K). In displacements as large as classical thermal motion's, the cubic forces are 19% of the harmonic ones. The strongest bonds set that figure, which says little of a loosely held atom. Over all the modes, most of which carry little heat, the phonons' widths are on average 88.8% of their frequencies, and would be 17.3% without four-phonon scattering. Four-phonon collisions make 90% of the scattering of those that carry the heat.", "Half of the heat is carried by phonons below 29 cm⁻¹, and nine tenths below 280, in a spectrum that reaches 2450 and whose widest gap runs from 1318 to 2362. Half is carried by free paths of over 0.09 nm, in modes that hold 0.41% of the heat capacity. Half is carried by phonons that are faster than 1.8 km/s, and half by those that live longer than 0.05 ps. These medians follow whichever modes still carry the heat, so more scattering can raise them.", "By frequency, in steps of 50 cm⁻¹ from zero, the shares of the heat are 66, 15, 4, 1, 2, 5 and 6%, with 2% above 350. By branch, counted from the lowest at each wavevector, the first 6 carry 41, 15, 6, 3, 1 and 2%, and the other 198 together 32%.", "These are the 8 modes with the largest shares of the heat on this mesh of 75 wavevectors, each with its number of equivalent wavevectors, its frequency, speed and lifetime, and their joint share: branch 1 at q = (0, 1/5, 0), ×2, 17 cm⁻¹, 1.9 km/s, 0.57 ps, 15.2%; branch 1 at q = (1/5, 1/5, 0), ×4, 26 cm⁻¹, 1.9 km/s, 0.32 ps, 14.7%; branch 2 at q = (1/5, 1/5, 0), ×4, 27 cm⁻¹, 2.2 km/s, 0.06 ps, 3.7%; branch 3 at q = (0, 1/5, 0), ×2, 31 cm⁻¹, 3.3 km/s, 0.04 ps, 3.4%; branch 2 at q = (1/5, 0, 1/3), ×4, 29 cm⁻¹, 1.8 km/s, 0.07 ps, 3.3%; branch 2 at q = (0, 0, 1/3), ×2, 24 cm⁻¹, 2.2 km/s, 0.07 ps, 3.1%; branch 2 at q = (1/5, 0, 0), ×2, 21 cm⁻¹, 2.4 km/s, 0.07 ps, 2.7%; branch 1 at q = (1/5, 0, 0), ×2, 17 cm⁻¹, 1.9 km/s, 0.10 ps, 2.5%. The modes nearest Γ also stand for the longer waves that the mesh misses, so their shares, and those of the lowest frequencies, depend on the mesh. The four-phonon rates are sampled at random, so the lifetime and share of a mode that is scattered mostly that way can be far off.", "It would be 5% higher without four-phonon scattering, the same with one isotope of each element, and the same by relaxation times, which treat every collision as resisting the flow. Tunnelling between modes gives 100% of it, or 2.7 W/(m K), which is left out of the shares of the heat above. In grains of 100 nm, whose walls scatter every phonon, it is 2.70 W/(m K), or 100% as much. That includes 2.7 W/(m K) of tunnelling, which was calculated again with the walls' scattering added to the modes' widths. Of the heat in those grains, tunnelling aside, half is carried below 29 cm⁻¹ and nine tenths below 280, and the lowest three branches carry 62%. Tunnelling isn't calculated again for the mean values without four-phonon scattering and with one isotope of each element, but is held at 2.7 W/(m K).", "By the fitted force constants, the lowest optical mode at Γ is 43 cm⁻¹, with 42% of its kinetic energy on K, 35% on Sr and 14% on B; and the lowest mode of the waves that double the cell, at q = (0, 1/2, 1/2), is 30 cm⁻¹, with 36% of its kinetic energy on Sr, 32% on K, 21% on B and 12% on H. Under 40 cm⁻¹ the fit can be off by tens of cm⁻¹, and can hide a weak instability. A mode can be low because its atoms are heavy, so these shares needn't show which atom is held most loosely.", "At 300 K its phonons are strongly damped. Heat then also shifts their frequencies, which is left out, and can change the value by a third or more. The widths and the four-phonon share may be too high, and the conductivity too low, since the crystal has stiff bonds, with phonons up to 2450 cm⁻¹, and where such bonds swing, as in a molecular ion, this method can overstate four-phonon scattering. Hydrogen's zero-point motion is large, and its effect on the force constants is left out. In our test, r²SCAN gave LiH 1.5 times its measured conductivity, and NaH 3 times a pressed pellet's.", "In its harmonic spectrum, by frozen waves, a mode at Γ or on the zone's boundary is too soft, beside the calculation's noise, to be sure of its frequency or that it's real.", "The remaining notes are on the crystal's structure and ground state.", "The crystal's relaxation moved far from the starting structure."]}, "run_times": {"this_property": ["Drawing of randomly displaced supercells: 16 s on 4 vCPUs (AMD EPYC).", "r²SCAN single point, 74 runs: from 12 s (204 atoms, 4 k-points) to 64 s (340 atoms, 2×2×2 k-mesh) on 16 vCPUs, summing to 31 min.", "r²SCAN DFPT permittivity and Born charges with their ground state (68 atoms, 18 k-points, further k-points of its own for the field's response): 31 s on 16 vCPUs (AMD EPYC).", "phono3py and FourPhonon, phonon Boltzmann transport with three-phonon scattering and randomly sampled four-phonon processes, after a fit of force constants to given forces (68 atoms, 75 three-phonon q-points): 48 min on 32 vCPUs (AMD EPYC).", "Together these used 34 vCPU-hours."]}}